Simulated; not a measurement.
{"formula": "Ba6PtO5", "space_group": "C2/m", "property": "elastic stiffness", "method": {"name": "r²SCAN, from the stresses under strains of about 1% with the atoms relaxed, at 0 K", "program": "dft", "known_error": "In our tests of r²SCAN on semiconductors and insulators without moments, the bulk modulus was typically 6% from the measured one (167 crystals), and the shear modulus 4%, mostly too high (57)."}, "notes": ["The constants are the independent ones, in Voigt's notation, with x along a and y in the plane of a and b.", "The first three moduli are a polycrystal's, as Hill's means of Reuss's and Voigt's bounds, and they give the sound speeds and the Debye temperature. The hydrostatic bulk modulus is a single crystal's, in the limit of zero pressure. The minimum conductivity is Cahill's estimate of what vibrations alone would carry in the same solid fully disordered, at high temperature, and isn't the crystal's.", "An elastically stable crystal can still have unstable vibrations.", "The values leave out spin–orbit coupling.", "The remaining notes are on the crystal's structure and ground state.", "In our tests on compounds of Rh, Ir, Pd, Pt or Au with oxygen or a halogen, the gap in r²SCAN was typically 30 to 50% narrower than HSE06's, which may itself be too wide."], "values": {"bulk_modulus_GPa": 64.4, "shear_modulus_GPa": 27.7, "young_modulus_GPa": 72.6, "poisson_ratio": 0.31, "elastically_stable": true, "elastic_constants_GPa": {"C11": 103, "C12": 46.5, "C13": 46.4, "C22": 100, "C23": 43.9, "C33": 103, "C44": 28.8, "C55": 34.3, "C66": 22.1, "C15": -3.6, "C25": 2.1, "C35": -0.9, "C46": 5.7}, "density_g_per_cm3": 6.59, "hydrostatic_bulk_modulus_GPa": 64.4, "bulk_modulus_bounds_GPa": [64.4, 64.4], "shear_modulus_bounds_GPa": [27.0, 28.3], "universal_anisotropy_index": 0.24, "bulk_over_shear_modulus": 2.33, "young_moduli_along_x_y_z_GPa": [72.8, 72.4, 75.3], "linear_compressibilities_along_x_y_z_per_TPa": [4.95, 5.41, 5.18], "longitudinal_sound_speed_km_per_s": 3.92, "transverse_sound_speed_km_per_s": 2.05, "mean_sound_speed_km_per_s": 2.29, "debye_temperature_K": 240, "minimum_lattice_thermal_conductivity_W_per_m_K": 0.55}, "structure": {"cell": {"a": 6.993, "b": 12.107, "c": 6.947, "beta": 109.67}, "sites": [["Ba", "4i", 0.2634, 0, 0.7237], ["Ba", "8j", 0.2296, 0.3194, 0.7489], ["Pt", "2a", 0, 0, 0], ["O", "2d", 0, 0.5, 0.5], ["O", "4g", 0, 0.3308, 0], ["O", "4h", 0, 0.1686, 0.5]], "relaxed_in": "r²SCAN", "starting_structure": "a calculated one from the Alexandria database"}, "ground_state": {"method": "r²SCAN", "program": "dft", "energy_above_hull_meV_per_atom": 86, "magnetic_order": "none"}, "run_times": {"this_property": ["r²SCAN relaxation in a fixed cell for the elastic constants, 9 runs (12 atoms, 80 k-points): from 5 s (3 steps) to 21 s (4 steps) on 16 vCPUs, summing to 1.8 min."]}}